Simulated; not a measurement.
{"film": "amorphous In–Ga oxide (In:Ga = 1:5)", "defect": "one added H", "method": "Plane-wave PAW DFT in VASP 6.6.1, with the potentials In_d, Ga_d_GW, Zn, O and H, at 450 eV, in a periodic amorphous cell of about 72 metal atoms, made self-consistent at the one k-point (¼, ¼, ¼). Each run begins with a rough one in PBEsol, which in a charged cell gives a BRMIX warning, as it starts from neutral atoms. Every run is a single point at a structure that r²SCAN relaxed in our DFT code, in a cell that a learned potential had quenched. A defect's structure is a minimum from a search about one site. It needn't be the lowest there, nor its charge the stable one. The cell has one defect for about 100 O, and a uniform background cancels any charge. Its O are matched to the perfect film's by the least movement, which also names any vacant site, and a distance from the defect is from the nearest of that site and its H. r²SCAN and LAK are meta-GGAs, and HSE06 is a screened hybrid. A shift is a core electron's binding energy, as XPS sees it, less its element's mean in the perfect cell. An initial-state shift has no hole, and is that of the depth of r²SCAN's 1s level, for the metals too. A shift with the hole comes from the cost in total energy of taking an electron from one atom's O 1s, In 3d, Ga 2p or Zn 2p shell and out of the cell, while the valence electrons relax, without spin, and the atoms and the other core electrons are held. That cost less the 1s level's depth is set against its mean over eight O, or two atoms of that metal, drawn at random from the perfect cell, and the difference is added to the initial-state shift. A defect's cell is aligned with the perfect one on the levels of the half of the atoms that lie furthest from the defect. The atoms described are any hydroxyl's O, the nearest metal to any H on metal and, where electrons are trapped, the nearby metal or pair of metals whose spheres gain most s electrons in r²SCAN. Beside an H, those must also match the metals that hold the electrons in our DFT code. If that leaves no O or no metal, the most changed one is added, which is that within 4 Å whose 1s level the defect moves most, up or down. In, Ga and Zn count as bonded to O within 2.65, 2.35 and 2.5 Å, and to H within 2.45, 2.2 and 2.25, and H to O within 1.3.", "film's_making": "The film is modelled by 8 cubic, periodic and stoichiometric cells of 180 atoms, with no surface and no hydrogen of their own. A learned potential cooled each from a melt, at 10 K/ps from 1,900 to 700 K, at no pressure. r²SCAN relaxed the cells to zero pressure, though a cube keeps a shear stress of about 1 GPa, and aged them: it put a vacancy (neutral, and +2) or a proton at each O, or a hydride beside each metal atom, relaxed, undid that and relaxed again, and kept any form that was over 0.04 eV lower with no O–O or metal–metal bond. A wider search can still find lower ones. A sputtered or ALD film isn't made so, and its structure may differ.", "known_errors": "An initial-state shift can have the wrong sign beside a defect: in our first 450 or so defects, r²SCAN's hole added 0.4 to 1.0 eV at a hydroxyl, and took 0.3 to 1.0 eV from a metal with trapped electrons, 0.2 ± 0.1 from a hydride's metal and 0.1 ± 0.2 from an O beside a vacancy. Beside a charged defect that was alone, with no free carriers, the shifts would be roughly 0.2 eV higher for each positive charge and lower for each negative one, which can be 100% of them, and that isn't added. The few drawn atoms leave the zero of the shifts with a hole unsure by about 0.04 eV, or 8% of a shift of 0.5 eV. In five defects' cells, a cutoff of 600 eV or four k-points moved r²SCAN's shifts by at most 0.01 eV, or 2% of their mean size. Between gases, such shifts were within about 5% of those of PySCF with all electrons, though each metal had only two or three gases. No larger cell was tried, and no second code has repeated a film.", "lab_check": "Against hydroxyls' measured O 1s shifts in eight crystalline hydroxides and oxyhydroxides, r²SCAN's were 14% (0.16 eV) off on average, mostly too small, which passes our bar of 25%. LAK's and HSE06's were 12% off. In amorphous InGaZnO₄, ZnGa₂O₄ and ZnAl₂O₄, seven separations of O 1s from a metal's line, less the same in that metal's own oxide, were 92% (0.23 eV) off in r²SCAN, which misses that bar, though the sources themselves scatter by 0.1 to 0.3 eV. The shifts of metal–metal bonds in GaSe and InSe had the right sign and were 33% too small, but are too few for a test. No shift at a vacancy or a hydride was checked.", "series": "XPS shifts: added H atoms in amorphous In–Ga oxide (In:Ga = 1:5)", "cell": {"name": "cell 3, site 95", "atoms_with_no_defect": "In12 Ga60 O108", "side_Å": 13.06, "film's_density_g/cm³": 5.5}, "charge": "+1", "hydrogen_is": "a hydroxyl", "atoms_within_4_Å_of_the_defect_or_described_below,_by_their_numbers_in_this_cell,_xyz_in_Å": "H 180: 0.00 0.00 0.00; O 100: -0.51 0.70 0.43; O 104: 0.44 -1.53 -1.24; Ga 22: -0.94 2.05 -0.81; Ga 68: -0.33 1.07 2.27; O 173: 0.54 1.54 -2.08; Ga 67: -0.61 -2.60 -0.11; O 107: -0.04 -2.18 1.59; O 142: 2.55 -0.59 0.82; Ga 43: 2.28 -1.23 -0.92; O 94: -2.30 -1.95 -0.36; O 125: -1.87 1.43 -2.27; O 99: 0.80 0.12 3.32; In 9: 1.75 -1.61 2.54; O 159: 2.95 0.18 -1.85; O 105: 0.95 2.51 2.26; O 95: 0.06 3.59 -0.32; Ga 50: -0.10 -2.00 -3.00; O 127: -2.00 1.50 2.70; Ga 41: 2.29 2.01 -2.11; Ga 30: 1.54 3.31 0.75; Ga 71: -0.34 1.00 -3.58; O 174: 2.85 2.47 -0.32; O 86: -2.51 2.84 0.04", "about_this_form": ["The film doesn't go back once this defect is undone, so its changes include a lasting rearrangement."], "atoms": [{"line": "O 1s of atom 100", "is": "a hydroxyl's O", "neighbours_(and_how_many_O_each_metal_has)": "Ga at 1.88 Å (5 O), Ga at 1.88 Å (4 O); H at 0.971 Å", "from_the_defect_Å": 0.97, "in_the_perfect_film": "Ga at 1.84 Å (4 O), Ga at 1.85 Å (5 O), In at 2.24 Å (5 O)", "moved_from_there_Å": 0.41, "initial-state_shift_in_r²SCAN_eV": 1.17, "of_which_the_change_from_the_perfect_film_eV": 0.99, "shift_with_the_hole_eV": {"r²SCAN": 1.98, "LAK": 2.1, "HSE06": 2.01}}, {"line": "Ga 2p of atom 67", "is": "the most changed metal within 4 Å", "neighbours": "O at 1.81, 1.83, 1.83 and 1.88 Å; nearest metal Ga at 2.99 Å", "from_the_defect_Å": 2.67, "in_the_perfect_film": "O at 1.83, 1.84, 1.84 and 1.86 Å; nearest metal Ga at 2.98 Å", "moved_from_there_Å": 0.06, "initial-state_shift_in_r²SCAN_eV": -0.2, "of_which_the_change_from_the_perfect_film_eV": 0.21, "shift_with_the_hole_eV": {"r²SCAN": -0.12, "LAK": -0.17, "HSE06": -0.13}}], "other_atoms_within_4_Å": {"columns": "the atom (and its neighbours), its distance from the defect in Å, its initial-state shift in r²SCAN, and the change in that from the perfect film, in eV", "rows": ["O 104 (Ga3) 2.02 0.68 0.39", "Ga 22 (5 O) 2.40 0.11 0.01", "Ga 68 (4 O) 2.53 -0.16 -0.13", "O 173 (Ga3) 2.64 -0.15 -0.04", "O 107 (InGa2) 2.70 0.10 0.06", "O 142 (In2Ga) 2.74 -0.11 0.03", "Ga 43 (4 O) 2.75 -0.52 0.14", "O 94 (InGa2) 3.04 -0.02 0.45", "O 125 (Ga3) 3.27 0.04 -0.07", "O 99 (InGa2) 3.42 -0.56 -0.02", "In 9 (6 O) 3.48 -0.06 0.04", "O 159 (InGa2) 3.49 -0.42 -0.04", "O 105 (Ga3) 3.51 0.25 -0.30", "O 95 (Ga3) 3.60 0.59 -0.12", "Ga 50 (4 O) 3.60 0.41 0.13", "O 127 (Ga2, was InGa2) 3.68 -0.41 -0.66", "Ga 41 (5 O) 3.71 -0.30 -0.02", "Ga 30 (4 O) 3.73 0.38 -0.10", "Ga 71 (5 O) 3.74 -0.21 -0.10", "O 174 (InGa3) 3.78 0.46 0.05", "O 86 (Ga3) 3.79 -0.18 -0.01"]}, "initial-state_shifts_in_r²SCAN_of_the_cell's_107_O_other_than_a_hydroxyl's": {"mean_change_from_the_perfect_film_of_the_13_within_4_Å_eV": -0.02, "greatest_eV": {"here": 0.8, "at_the_same_sites_in_the_perfect_film": 0.94}, "number_over_+0.8_eV": {"here": 0, "at_the_same_sites_in_the_perfect_film": 2}}, "rough_addition_to_the_shifts_beside_the_defect_if_it_were_alone,_with_no_background_or_free_carriers,_as_a_point_charge_in_the_film's_calculated_static_permittivity_eV": 0.22, "mean_seconds_for_one_hole_on_16_vCPUs,_with_the_last_two_starting_from_r²SCAN's_orbitals": {"the start in PBEsol": 286, "r²SCAN": 388, "LAK": 439, "HSE06": 3234}, "run_times": ["r²SCAN ground state, with core levels and field gradients, in VASP, 2 runs (180 to 181 atoms): 642 to 732 s each on 16 vCPUs (Intel Xeon).", "single points with a core hole in r²SCAN, then LAK, then HSE06, in VASP, 2 runs (181 atoms): 4,162 to 4,536 s each on 16 vCPUs (AMD EPYC, Intel Xeon).", "LAK ground state, with core levels and field gradients, in VASP (181 atoms): 1,098 s on 16 vCPUs (AMD EPYC).", "HSE06 ground state, with core levels and field gradients, in VASP (181 atoms): 3,326 s on 16 vCPUs (AMD EPYC)."]}